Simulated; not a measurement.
{"formula": "Sc2Zn3Al", "space_group": "Fmmm", "property": "electric field gradients and quadrupole couplings", "method": {"name": "r²SCAN", "program": "dft", "known_error": "In our tests on 74 crystals, none a known magnet or with a U, 83 quadrupole couplings lay typically 10% from the measured ones, but small ones can be far off, and in four salts with nearly degenerate d orbitals Fe's Mössbauer splittings were mostly 1.6 to 3 times too large."}, "notes": ["The gradients are for atoms at rest. Vzz is the tensor's principal value of largest size. A coupling is the size of eQVzz/h, for the isotope's tabulated quadrupole moment Q (Stone, IAEA, INDC(NDS)-0833, 2021). A site's number counts its element's sites in the structure's order.", "The gradients are those of the magnetic state, whose order, uneven filling of the orbitals or slight distortion can give a site a gradient or an asymmetry that the structure's symmetry forbids. Where it makes a site's atoms differ, the largest is given. An NQR line leaves out the hyperfine field of that order, which would split it."], "caution": "Some of these results are doubtful; see the notes after them.", "structure": {"cell": {"a": 6.388, "b": 8.694, "c": 15.052}, "sites": [["Sc", "8f", 0.25, 0.25, 0.25], ["Sc", "8g", 0.2472, 0, 0], ["Zn", "8i", 0, 0, 0.1655], ["Zn", "16m", 0, 0.2489, 0.0826], ["Al", "8i", 0, 0, 0.3335]], "relaxed_in": "r²SCAN", "starting_structure": "a calculated one from the Alexandria database"}, "values": {"sites": {"Sc1": {"Vzz_1e21_V_per_m2": -2.84, "asymmetry": 0.1, "isotope": "45Sc", "quadrupole_coupling_size_MHz": 15.1, "highest_NQR_line_MHz": 3.24}, "Sc2": {"Vzz_1e21_V_per_m2": -2.64, "asymmetry": 0.12, "isotope": "45Sc", "quadrupole_coupling_size_MHz": 14.0, "highest_NQR_line_MHz": 3.0}, "Zn1": {"Vzz_1e21_V_per_m2": 5.23, "asymmetry": 0.05, "isotope": "67Zn", "quadrupole_coupling_size_MHz": 15.4, "highest_NQR_line_MHz": 4.62}, "Zn2": {"Vzz_1e21_V_per_m2": 6.66, "asymmetry": 0.03, "isotope": "67Zn", "quadrupole_coupling_size_MHz": 19.7, "highest_NQR_line_MHz": 5.9}, "Al": {"Vzz_1e21_V_per_m2": 2.9, "asymmetry": 0.03, "Vzz_axis": "along a", "isotope": "27Al", "quadrupole_coupling_size_MHz": 10.3, "highest_NQR_line_MHz": 3.08}}}, "ground_state": {"method": "r²SCAN", "program": "dft", "energy_above_hull_meV_per_atom": 8, "magnetic_order": "ferromagnetic"}, "notes_on_the_results": {"notes": ["By Löwdin's projections, Al's p orbital along the axis of Vzz holds 1.02 electrons, and the two across it 1.12 each on average. These counts move charge from anions to cations, so they compare only between sites with like neighbours, and to about 0.03 electron. In our tests an imbalance of under 0.2 electron followed the gradient poorly.", "At Sc1, Sc2, Zn1 and Zn2, a coarser mesh of k-points may change the gradient by up to a quarter, or by 0.04 × 10²¹ V/m² where it is small.", "The remaining notes are on the crystal's structure and ground state.", "DFT often gives a metal weak moments that the real one lacks, so this one's may not be real."]}, "run_times": {"this_property": ["r²SCAN single point with electric field gradients, 2 runs (12 atoms, spin-polarised): 37 s (504 k-points) and 58 s (1,008 k-points) on 16 vCPUs (AMD EPYC).", "r²SCAN single point (12 atoms, 504 k-points, spin-polarised): 34 s on 16 vCPUs (AMD EPYC).", "Together these used 34 vCPU-minutes."]}}